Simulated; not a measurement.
{"formula": "RbKAuP", "space_group": "P2_1/m", "property": "band gap", "method": {"name": "HSE06, without phonons or spin–orbit coupling, but for the values that name the coupling", "program": "dft", "known_error": "In our tests on 150 semiconductors to which it gave 1 to 4 eV, HSE06 missed the measured gap by 0.3 eV on average, and was up to about 1 eV too narrow in ionic ones."}, "notes": ["The change that spin–orbit coupling makes to the gap is from HSE06 made self-consistent with it.", "In our tests on 16 gaps under 4 eV, HSE06 with the coupling was 0.2 eV narrower than measured on average, and it can be 1 eV narrower in an ionic crystal."], "values": {"band_gap_eV": 1.46, "gap_type": "direct", "valence_top_at": "Γ", "conduction_bottom_at": "Γ", "least_direct_gap_eV": 1.46, "band_gap_with_spin_orbit_eV": 1.39, "least_direct_gap_with_spin_orbit_eV": 1.39}, "structure": {"cell": {"a": 6.118, "b": 6.178, "c": 6.346, "beta": 106.31}, "sites": [["Rb", "2e", 0.4625, 0.25, 0.8223], ["K", "2e", 0.8116, 0.25, 0.4883], ["Au", "2a", 0, 0, 0], ["P", "2e", 0.2319, 0.25, 0.2579]], "relaxed_in": "r²SCAN+rVV10", "starting_structure": "a calculated one from the Open Quantum Materials Database"}, "ground_state": {"method": "r²SCAN+rVV10", "program": "dft", "energy_above_hull_meV_per_atom": 3, "band_gap_eV": 1.09, "band_gap_with_spin_orbit_eV": 1.0, "magnetic_order": "none"}, "run_times": {"this_property": ["HSE06 single point with band energies (8 atoms, 72 k-points, bands at 3 k-points): 24 s on 16 vCPUs (Intel Xeon).", "HSE06 single point (8 atoms, 3×3×3 k-mesh): 8 s on 16 vCPUs (Intel Xeon).", "HSE06+SOC single point (8 atoms, 3×3×3 k-mesh): 58 s on 16 vCPUs (Intel Xeon).", "Together these used 24 vCPU-minutes."]}}